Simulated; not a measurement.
{"formula": "Sc4RhAgGa2", "space_group": "R-3m", "property": "plasma frequency and Fermi velocity", "method": {"name": "r²SCAN", "program": "The DFT code and BoltzTraP2 26.3.1", "known_error": "In our tests on 28 metals, its plasma frequencies missed the measured ones by 13% in the median and were mostly too high, most of all in the magnets Fe and FeSn, at 1.7 and 2.6 times the measured."}, "notes": ["BoltzTraP2 interpolated the bands from 396 irreducible k-points. The sums over the Fermi surface are at 300 K, without spin–orbit coupling. The plasma frequency is Drude's, unscreened. All electrons are taken to have one mean free path λ, which isn't calculated. Correlations that make electrons heavier are left out."], "values": {"plasma_frequency_eV": 4.02, "rms_fermi_velocity_1e5_m_per_s": 4.58, "resistivity_times_mean_free_path_1e-16_ohm_m2": 14.8, "lowest_plasma_frequency_eV": 3.73, "highest_plasma_frequency_eV": 4.16, "resistivity_times_mean_free_path_along_best_axis_1e-16_ohm_m2": 13.8, "resistivity_times_mean_free_path_along_worst_axis_1e-16_ohm_m2": 17.6}, "structure": {"cell": {"a": 4.717, "c": 23.06}, "sites": [["Sc", "6c", 0, 0, 0.1202], ["Sc", "6c", 0, 0, 0.3715], ["Rh", "3a", 0, 0, 0], ["Ag", "3b", 0, 0, 0.5], ["Ga", "6c", 0, 0, 0.2468]], "relaxed_in": "r²SCAN", "starting_structure": "a calculated one from the Alexandria database"}, "ground_state": {"method": "r²SCAN", "program": "dft", "energy_above_hull_meV_per_atom": 39, "magnetic_order": "none"}, "notes_on_the_results": {"notes": ["The plasma frequency is 4.16 eV in the ab plane and 3.73 along c, with a root mean square of 4.02. On their own k-mesh, these sums have 0.55 states per eV and atom at the Fermi level.", "The resistivity times λ is 13.8 × 10⁻¹⁶ Ω m² in the ab plane and 17.6 along c, with a harmonic mean of 14.8."]}, "run_times": {"this_property": ["r²SCAN single point with band energies, 2 runs (8 atoms, 338 k-points): 14 s (bands at 58 k-points) and 19 s (bands at 144 k-points) on 4 vCPUs (AMD EPYC).", "r²SCAN single point with band energies, 3 runs (8 atoms, 338 k-points): from 12 s to 14 s (both of those: bands at 320 k-points) on 16 vCPUs (AMD EPYC), summing to 39 s.", "BoltzTraP2, band interpolation and Boltzmann transport, 3 runs (8 atoms, 6 bands): from 4 s (396 irreducible k-points) to 5 s (144 irreducible k-points) on 4 vCPUs (AMD EPYC), summing to 14 s.", "Together these used 14 vCPU-minutes."]}}